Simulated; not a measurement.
{"compound": "Sn(tBu)2(S2CNMe2)Cl", "formula": "C11H24ClNS2Sn", "g_per_mol": 388.6, "ligands_with_charges_guessed_from_their_bond_lengths": {"tBu": "C[C-](C)C, bound by 1 C", "S2CNMe2": "CN(C)C(=S)[S-], bound by 2 S", "Cl": "[Cl-], bound by 1 Cl"}, "crystal": "The start is a measured structure (at 298 K, Li et al., 2006, doi:10.1107/S1600536806001073; COD 2208092). Some of its sites were disordered, and only one of each was kept. As it's used here, it's in P2_1/c and is made of molecules, with 4 C11H24ClNS2Sn in a primitive cell.", "method": "Plane-wave PAW DFT in VASP 6.6.1, at 520 eV, without spin–orbit coupling. rev-vdW-DF2 relaxed the crystal, with its cell and in its starting symmetry unless a mode at Γ proved clearly unstable, and the free molecule. r²SCAN-D4, r²SCAN+rVV10 and, in all but the dearest crystals, PBE0-D4 are single points on those structures. The compound is taken to stay this crystal and to evaporate whole: melting, other crystal forms, the loss of a ligand and decomposition weren't calculated, so a value doesn't show that it can be sublimed. Each molecule is in a cube that keeps it over 9 Å from its images, with a dipole correction. The crystal's k-mesh is 2×2×1 for its energies, in a primitive cell of 8.3×13.0×15.6 Å, and repeats over at least 10.5 Å for its relaxation. PBE0's exact exchange is cut off at 7 Å in both phases. No larger or smaller molecule was tried in the vapour. Its vibrations weren't calculated, so it has no vapour pressure, and the crystal's stability is untested.", "known_errors": ["In a check against measurements, rev-vdW-DF2 met our marks for enthalpies and temperatures, but missed our mark for changes between like compounds. They're mostly halides, carbonyls, cyclopentadienyls and β-diketonates, with no amide or alkoxide. Some vibrations, single points and gases' shapes were redone after its first scores.", "On 69 measured crystals the enthalpy's mean error was 13% in rev-vdW-DF2, 13% in r²SCAN-D4, 19% in r²SCAN+rVV10 and 11% in PBE0-D4, with biases of +8%, +3%, +17% and +3%. Part of that is the measurements', as two of one compound differ by 13% on average, in the 39 that have several. In rev-vdW-DF2 the change between 92 like pairs was off by 14 kJ/mol (81% of its mean size), with the right sign in 40 of the 53 changes of 10 kJ/mol or more.", "On 29, the kelvins at which a measured pressure is reached were off by 8%, 12%, 8% and 12%, in that order of methods, and the pressures by a mean 1.0, 1.6, 1.0 and 1.7 powers of ten. For the 16 metal-organics, hypothetical packings included, log10 of the calculated pressure over the measured one averaged +1.2, +1.9, +0.1 and +2.4, and 9 M(acac)3's entropies of sublimation were 12 to 20% too high, which r²SCAN+rVV10's high enthalpies offset.", "Hypothetical packings were off by 24% in 25 enthalpies and 15% in 6 temperatures, in rev-vdW-DF2. The worst temperature, ZrBr4's, was off by -44%.", "A second DFT program, our DFT code, repeated 44 early crystals' static energies on the same structures. It differed by a mean 1.5% in r²SCAN+rVV10, but was always lower in rev-vdW-DF2: by 4 to 7% for compounds with carbon, and by up to 18% for halides.", "In small crystals, 680 eV (six tested) or finer grids (five) moved the static energies by 0.6% at most. Another 3 Å on the least vacuum and the mesh's least repeat (eleven) moved them by up to 0.3%, or 2% in SbI3. A larger cell for the vibrations moved six crystals' entropies by up to 1.6%, and their lowest optical modes by up to 7%, but in 39 whose first cell had forces of over 0.04 eV/Å it moved the entropy by up to 6%, and in 17 of those a low mode by 10 to 58%. ", "For a random 30 early molecules of over 35 atoms, a longer search of the gas's shapes, from another seed, gained at most 0.6 kJ/mol (0.3% of the static energy). "], "spin": {"net_unpaired_electrons": "0", "about": "No other spin of the crystal's own molecule was calculated."}, "sublimation": [{"change": "Sn(tBu)2(S2CNMe2)Cl, crystal → Sn(tBu)2(S2CNMe2)Cl, gas", "static_energy_kJ_per_mol": {"rev-vdW-DF2": 136.4, "r²SCAN-D4": 120.9, "r²SCAN+rVV10": 137.1, "PBE0-D4": 118.6, "range": "18.5 kJ/mol, 14% of their mean size"}, "enthalpy_at_298_K_kJ_per_mol_guessed_as_2RT_less": {"rev-vdW-DF2": 131.4, "r²SCAN-D4": 116.0, "r²SCAN+rVV10": 132.1, "PBE0-D4": 113.6, "range": "18.5 kJ/mol, 15% of their mean size"}}], "parts_of_the_first_static_energy_kJ_per_mol": {"parting_the_rigid_molecules_in_rev-vdW-DF2": 141.6, "their_relaxing_in_the_gas_in_rev-vdW-DF2": -5.3, "the_D4_term_of_r²SCAN-D4": 71.1, "the_D4_term_of_PBE0-D4": 118.5}, "in_rev-vdW-DF2": {"mean_bonds_Å": {"measured": {"Sn–Cl": 2.49, "Sn–S": 2.614, "Sn–C": 2.2}, "relaxed_crystal": {"Sn–Cl": 2.552, "Sn–S": 2.643, "Sn–C": 2.234}, "gas": {"Sn–Cl": 2.476, "Sn–S": 2.673, "Sn–C": 2.23}}, "crystal": {"density_g_per_cm3": 1.609, "short_contacts_between_molecules_Å": {"Cl···H": 2.65, "C···H": 2.68, "H···H": 2.22}, "space_group": "P2_1/c", "hall_symbol": "-P 2ybc", "cell_Å_and_degrees": [8.297, 15.65, 13.09, 90.0, 109.337, 90.0], "fractional_sites": "Sn 0.0011 0.8587 0.2329; Cl 0.8471 0.7613 0.3270; S 0.1130 0.9309 0.4153; S 0.2287 0.9879 0.2339; N 0.3289 0.0611 0.4278; C 0.2329 0.0003 0.3646; C 0.4352 0.1173 0.3870; C 0.3283 0.0794 0.5372; C 0.0524 0.6777 0.1591; C 0.3140 0.7407 0.2970; C 0.2197 0.7913 0.1027; C 0.6601 0.8504 0.0493; C 0.6701 0.9599 0.1922; C 0.8139 0.9894 0.0543; C 0.1622 0.7576 0.1948; C 0.7656 0.9211 0.1219; H 0.5139 0.0793 0.3507; H 0.5192 0.1537 0.4558; H 0.3549 0.1611 0.3247; H 0.2304 0.0411 0.5552; H 0.2991 0.1474 0.5438; H 0.4548 0.0655 0.5970; H 0.9433 0.6893 0.0847; H 0.0040 0.6536 0.2225; H 0.1304 0.6268 0.1396; H 0.3969 0.6908 0.2804; H 0.3936 0.7982 0.3241; H 0.2728 0.7175 0.3641; H 0.2946 0.7409 0.0794; H 0.3021 0.8480 0.1268; H 0.1110 0.8064 0.0293; H 0.6278 0.7993 0.0971; H 0.7256 0.8221 0.9964; H 0.5383 0.8778 0.9956; H 0.5527 0.9919 0.1400; H 0.7473 0.0085 0.2484; H 0.6312 0.9107 0.2395; H 0.6953 0.0188 0.9992; H 0.8832 0.9624 0.0031; H 0.8919 0.0409 0.1042"}, "gas": {"Sn(tBu)2(S2CNMe2)Cl": {"search": "The learned potential OrbMol-v2 relaxed 24 shaken starts, with any groups turned, and no other isomer tried. DFT relaxed the shape that it has in the crystal's start, and the potential's lowest. They ended within 0.3 kJ/mol.", "ligand_atoms_at_bonding_distance": "Sn has 2 C and 1 Cl and 2 S", "dipole_D": 6.05, "structure_Å": "Sn 0.368 0.543 -0.218; Cl -0.542 2.835 -0.437; S -1.943 -0.055 0.610; S 0.126 -2.184 0.459; N -2.380 -2.628 1.218; C -1.478 -1.721 0.802; C -1.989 -4.026 1.402; C -3.756 -2.291 1.568; C 1.187 1.362 -3.061; C -0.527 -0.480 -2.960; C 1.886 -0.966 -2.424; C 2.674 2.209 0.861; C 1.164 1.258 2.640; C 2.849 -0.217 1.488; C 0.765 0.071 -2.361; C 1.907 0.974 1.336; H -1.549 -4.426 0.477; H -2.882 -4.605 1.666; H -1.241 -4.120 2.204; H -3.953 -1.238 1.343; H -3.928 -2.468 2.642; H -4.451 -2.919 0.989; H 2.117 1.778 -2.643; H 0.412 2.139 -2.999; H 1.374 1.144 -4.131; H -0.359 -0.727 -4.027; H -0.853 -1.402 -2.452; H -1.346 0.253 -2.911; H 2.088 -1.217 -3.484; H 1.620 -1.901 -1.909; H 2.828 -0.587 -1.995; H 2.011 3.070 0.695; H 3.231 2.017 -0.071; H 3.415 2.491 1.634; H 1.896 1.516 3.430; H 0.594 0.381 2.986; H 0.469 2.106 2.537; H 3.624 0.031 2.238; H 3.371 -0.461 0.548; H 2.326 -1.120 1.834"}}}, "run_times": ["r²SCAN single point on a molecule, to choose its spin, in VASP (40 atoms): 41 s on 16 vCPUs (AMD EPYC).", "rev-vdW-DF2 relaxation of a crystal and its cell in VASP (160 atoms): 1,060 s on 16 vCPUs (AMD EPYC).", "single points on a crystal, up to r²SCAN+rVV10, in VASP (160 atoms): 637 s on 16 vCPUs (AMD EPYC).", "single points on a crystal, up to PBE0, in VASP (160 atoms): 5,368 s on 16 vCPUs (AMD EPYC).", "rev-vdW-DF2 single point on a molecule in its crystal's shape, in VASP (40 atoms): 166 s on 16 vCPUs (AMD EPYC).", "a search of a molecule's shapes, with the learned potential OrbMol-v2 (40 atoms): 78 s on 8 vCPUs (AMD EPYC).", "rev-vdW-DF2 relaxation of a molecule in VASP, 2 runs (40 atoms): 644 to 1,116 s each on 16 vCPUs (AMD EPYC).", "single points on a molecule, up to r²SCAN+rVV10, in VASP (40 atoms): 447 s on 16 vCPUs (AMD EPYC).", "single points on a molecule, up to PBE0, in VASP (40 atoms): 489 s on 16 vCPUs (AMD EPYC)."]}